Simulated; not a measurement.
{"material": "amorphous Si₀.₆Al₀.₄O₁.₈ on InAs", "family": "amorphous insulators on silicon, germanium and other cubic channels", "design": {"channel": "InAs", "host": "Si", "guest": "Al", "share": 0.4, "nitrogen": 0}, "what": "one cell of amorphous Si₀.₆Al₀.₄O₁.₈", "formula": "Al16O72Si24", "method": "Quenched from the melt with the learned potential PET-MAD, which also gave the vibrations, and relaxed with its cell in r²SCAN (our DFT code). The gap with vibrations is from one snapshot, so its difference from the gap at rest is noisy. A gap is at Γ. It passes over one filled level for every 20 anions, and up to as many empty ones that are spread over fewer than ten atoms. The optical permittivity is from r²SCAN in VASP.", "check_against_measurements": {"summary": "This method failed its check, against internal photoemission from one group on 12 channels and photoemission from seven groups on silicon. Between channels, a change in the insulator's conduction edge over the channel's valence edge was 0.68 eV off (root mean square), where 0.5 was allowed and predicting no change gives 0.70. A change of insulator was 0.69 eV off for electrons, against 0.64, and 0.87 for holes, against 0.92. Without silica, both were about twice as far off as predicting no change. Against internal photoemission, the conduction edges of insulators other than silica lay 0.5 eV too low on silicon, on average, and 0.5 eV too high on germanium. Barriers for holes were 0.7 eV too high on average, and Al₂O₃'s and HfO₂'s on silicon 0.9 to 2.3 eV too high. Nine of the alloy channels weren't compared, SiGe among them. The channel's gap, which the barrier for electrons subtracts, is unchecked, as are the density, the permittivity and the bonds.", "properties": {}}, "caveats": ["By our own rule, a cell is partly crystallised if its cations' strongest Bragg peak is over half a perfect crystal's. Glassy ones have 0.15 to 0.4 of it, and some lie between.", "The hybrid's gaps of these glasses can miss those of real films by about 2 eV either way. Silica's is 9.9 eV against a measured 8.9 (Afanas'ev and Stesmans, 2000)."], "quench_ps": 13.8, "partly_crystallised": false, "density_g_cm3": 2.461, "optical_permittivity_zz": 2.32, "gap_ev": {"r2scan": 5.278, "hse06": 6.39, "dielectric_dependent_pbe0": 9.02, "dielectric_dependent_pbe0_with_vibrations": 8.722}, "cations": {"Al": {"anions_around": 4.312, "median_bond_angstrom": 1.797}, "Si": {"anions_around": 4.042, "median_bond_angstrom": 1.615}}, "largest_force_left_ev_angstrom": 0.023, "structure_from_learned_potential": {"lattice_angstrom": [[11.506, 0.0, 0.0], [0.0, 11.506, 0.0], [0.0, 0.0, 11.506]], "sites_fractional": [["O", 0.0064, 0.6009, 0.8446], ["O", 0.9837, 0.0856, 0.4961], ["O", 0.1062, 0.806, 0.8287], ["Si", 0.1293, 0.5725, 0.3711], ["Al", 0.1432, 0.9661, 0.793], ["O", 0.1833, 0.4505, 0.7968], ["O", 0.8516, 0.9043, 0.1787], ["Si", 0.3912, 0.7771, 0.1932], ["Al", 0.2608, 0.4212, 0.9347], ["O", 0.2172, 0.2728, 0.6456], ["Al", 0.8938, 0.3261, 0.6819], ["O", 0.461, 0.6667, 0.2468], ["O", 0.2417, 0.5387, 0.0232], ["Al", 0.4853, 0.1027, 0.6791], ["Al", 0.987, 0.1663, 0.371], ["Al", 0.6118, 0.3369, 0.0183], ["Si", 0.7171, 0.9465, 0.7132], ["O", 0.3496, 0.8602, 0.2971], ["Si", 0.7489, 0.6703, 0.6747], ["O", 0.6283, 0.7934, 0.9428], ["O", 0.652, 0.5854, 0.6165], ["O", 0.2196, 0.9226, 0.4653], ["Si", 0.2594, 0.9754, 0.588], ["Si", 0.164, 0.2574, 0.1194], ["O", 0.4292, 0.1427, 0.8272], ["O", 0.1413, 0.6223, 0.6627], ["O", 0.2364, 0.0314, 0.8861], ["Al", 0.9652, 0.3988, 0.2702], ["O", 0.4402, 0.9325, 0.9118], ["O", 0.4791, 0.8454, 0.1131], ["O", 0.8963, 0.8003, 0.9109], ["O", 0.7278, 0.0844, 0.2446], ["O", 0.8853, 0.2887, 0.355], ["O", 0.6327, 0.654, 0.4037], ["O", 0.7179, 0.4527, 0.0047], ["Si", 0.8338, 0.0403, 0.1663], ["Si", 0.022, 0.7256, 0.9113], ["O", 0.3786, 0.1132, 0.0487], ["O", 0.8331, 0.0785, 0.0279], ["O", 0.2897, 0.2684, 0.1991], ["O", 0.282, 0.7401, 0.1156], ["Al", 0.7167, 0.4604, 0.847], ["O", 0.1397, 0.9375, 0.2461], ["O", 0.0574, 0.6754, 0.4377], ["O", 0.1268, 0.2219, 0.4199], ["O", 0.6139, 0.0043, 0.0368], ["Si", 0.3675, 0.0526, 0.9219], ["Si", 0.2538, 0.9548, 0.3321], ["O", 0.3008, 0.0844, 0.3328], ["O", 0.1457, 0.602, 0.2321], ["Si", 0.2776, 0.3767, 0.7087], ["O", 0.5024, 0.1776, 0.2327], ["O", 0.8699, 0.4757, 0.1874], ["O", 0.5917, 0.0013, 0.7011], ["O", 0.4923, 0.4969, 0.4673], ["Al", 0.7587, 0.7226, 0.9329], ["Al", 0.6961, 0.0875, 0.9468], ["O", 0.3385, 0.4644, 0.621], ["Al", 0.1063, 0.1917, 0.5795], ["O", 0.6617, 0.2461, 0.3788], ["O", 0.6689, 0.7745, 0.2308], ["Si", 0.0731, 0.0123, 0.148], ["O", 0.8096, 0.9946, 0.6242], ["O", 0.3636, 0.3535, 0.8251], ["O", 0.7655, 0.9895, 0.846], ["O", 0.8689, 0.797, 0.4098], ["O", 0.9923, 0.0019, 0.7936], ["O", 0.5701, 0.4059, 0.8594], ["O", 0.8102, 0.3605, 0.7987], ["O", 0.4617, 0.328, 0.0569], ["Si", 0.186, 0.6395, 0.1027], ["Si", 0.5082, 0.2804, 0.8172], ["Si", 0.6417, 0.1992, 0.248], ["Si", 0.6235, 0.5407, 0.4846], ["O", 0.6824, 0.2766, 0.1403], ["O", 0.9622, 0.085, 0.2281], ["Al", 0.9119, 0.9657, 0.9214], ["Si", 0.7659, 0.318, 0.4403], ["O", 0.9852, 0.203, 0.6773], ["Al", 0.2687, 0.2285, 0.3575], ["O", 0.3448, 0.3337, 0.4268], ["Al", 0.1323, 0.7683, 0.676], ["O", 0.0223, 0.9556, 0.033], ["O", 0.8034, 0.6501, 0.0557], ["O", 0.0182, 0.8293, 0.5961], ["Al", 0.9459, 0.0516, 0.6432], ["Si", 0.5444, 0.8895, 0.9995], ["O", 0.7507, 0.6137, 0.8115], ["Si", 0.0709, 0.5298, 0.7387], ["O", 0.5288, 0.2505, 0.6818], ["O", 0.0745, 0.6991, 0.0374], ["O", 0.26, 0.5497, 0.424], ["O", 0.7151, 0.8033, 0.7055], ["O", 0.6501, 0.5478, 0.1967], ["O", 0.8658, 0.6641, 0.5957], ["O", 0.1513, 0.1197, 0.1123], ["Si", 0.9522, 0.7414, 0.5074], ["O", 0.0611, 0.31, 0.1937], ["O", 0.0464, 0.462, 0.3774], ["O", 0.8019, 0.2869, 0.5674], ["Si", 0.766, 0.5308, 0.1159], ["Si", 0.3565, 0.4609, 0.4799], ["Al", 0.799, 0.8156, 0.2831], ["O", 0.2449, 0.8719, 0.6851], ["O", 0.1918, 0.3056, 0.9948], ["O", 0.3775, 0.046, 0.5919], ["Si", 0.4134, 0.2198, 0.1321], ["O", 0.1526, 0.0533, 0.6446], ["O", 0.6178, 0.2148, 0.9127], ["O", 0.9934, 0.4421, 0.6682], ["O", 0.7231, 0.4526, 0.4377], ["Si", 0.6, 0.6596, 0.2669]]}, "structure_after_r2scan": {"lattice_angstrom": [[11.402, 0.304, -0.158], [0.304, 11.81, -0.286], [-0.158, -0.286, 11.328]], "sites_fractional": [["O", 0.0098, 0.6062, 0.8449], ["O", 0.9727, 0.0983, 0.4951], ["O", 0.1091, 0.8041, 0.8363], ["Si", 0.1433, 0.5658, 0.3672], ["Al", 0.1381, 0.9597, 0.7956], ["O", 0.1914, 0.4451, 0.8073], ["O", 0.8385, 0.912, 0.1871], ["Si", 0.3933, 0.7826, 0.1822], ["Al", 0.2828, 0.407, 0.954], ["O", 0.2176, 0.2628, 0.6482], ["Al", 0.9004, 0.3355, 0.6905], ["O", 0.4643, 0.6701, 0.2258], ["O", 0.2521, 0.5326, 0.0327], ["Al", 0.4803, 0.0908, 0.6684], ["Al", 0.9836, 0.1708, 0.3696], ["Al", 0.6, 0.3523, 0.0134], ["Si", 0.7208, 0.9423, 0.702], ["O", 0.3558, 0.8584, 0.2977], ["Si", 0.7524, 0.6685, 0.6785], ["O", 0.6326, 0.7986, 0.946], ["O", 0.6505, 0.5882, 0.6246], ["O", 0.2103, 0.9203, 0.4576], ["Si", 0.2471, 0.9659, 0.5877], ["Si", 0.1579, 0.247, 0.1091], ["O", 0.4325, 0.1319, 0.8172], ["O", 0.1523, 0.6129, 0.6731], ["O", 0.2348, 0.0353, 0.8788], ["Al", 0.9685, 0.394, 0.2609], ["O", 0.4411, 0.9341, 0.9045], ["O", 0.475, 0.8565, 0.1098], ["O", 0.8952, 0.8007, 0.9144], ["O", 0.73, 0.1097, 0.2423], ["O", 0.8891, 0.3008, 0.354], ["O", 0.5998, 0.6583, 0.4184], ["O", 0.698, 0.4714, 0.0068], ["Si", 0.8308, 0.0441, 0.1681], ["Si", 0.0259, 0.7283, 0.9154], ["O", 0.3824, 0.125, 0.0382], ["O", 0.8274, 0.0752, 0.0279], ["O", 0.28, 0.2622, 0.2], ["O", 0.2835, 0.7443, 0.1018], ["Al", 0.7098, 0.4692, 0.8476], ["O", 0.1462, 0.941, 0.2375], ["O", 0.057, 0.652, 0.4447], ["O", 0.1248, 0.216, 0.4218], ["O", 0.6099, 0.0089, 0.0388], ["Si", 0.3681, 0.0555, 0.9114], ["Si", 0.2573, 0.9549, 0.3311], ["O", 0.3041, 0.0796, 0.3362], ["O", 0.1662, 0.6189, 0.2403], ["Si", 0.2773, 0.3656, 0.7136], ["O", 0.5018, 0.1978, 0.228], ["O", 0.8757, 0.4733, 0.1761], ["O", 0.5913, 0.9892, 0.6754], ["O", 0.4987, 0.4793, 0.4802], ["Al", 0.764, 0.7246, 0.9402], ["Al", 0.6868, 0.0856, 0.948], ["O", 0.3403, 0.4456, 0.6288], ["Al", 0.1018, 0.1881, 0.5832], ["O", 0.6623, 0.2729, 0.3784], ["O", 0.6607, 0.7825, 0.2545], ["Si", 0.0754, 0.0141, 0.1418], ["O", 0.816, 0.9904, 0.6214], ["O", 0.37, 0.3372, 0.8274], ["O", 0.7573, 0.9892, 0.8413], ["O", 0.8706, 0.782, 0.4083], ["O", 0.9868, 0.001, 0.7953], ["O", 0.5706, 0.3986, 0.8511], ["O", 0.8165, 0.3745, 0.8083], ["O", 0.4394, 0.342, 0.0521], ["Si", 0.1955, 0.6415, 0.1052], ["Si", 0.5113, 0.2713, 0.8092], ["Si", 0.6405, 0.2227, 0.2456], ["Si", 0.6181, 0.5446, 0.4893], ["O", 0.6708, 0.2982, 0.1388], ["O", 0.9631, 0.0845, 0.2257], ["Al", 0.9056, 0.9634, 0.918], ["Si", 0.7711, 0.3379, 0.4399], ["O", 0.984, 0.2058, 0.6875], ["Al", 0.2667, 0.222, 0.3599], ["O", 0.3483, 0.3237, 0.4266], ["Al", 0.136, 0.7564, 0.6822], ["O", 0.0179, 0.9498, 0.031], ["O", 0.8034, 0.6559, 0.0671], ["O", 0.0165, 0.8116, 0.6017], ["Al", 0.9451, 0.0594, 0.6447], ["Si", 0.5438, 0.8955, 0.9997], ["O", 0.7527, 0.6174, 0.8166], ["Si", 0.081, 0.5268, 0.7454], ["O", 0.5287, 0.2321, 0.6729], ["O", 0.0758, 0.6973, 0.0434], ["O", 0.2717, 0.5421, 0.4316], ["O", 0.7243, 0.8028, 0.702], ["O", 0.6641, 0.5594, 0.2146], ["O", 0.8662, 0.6528, 0.5949], ["O", 0.1519, 0.1117, 0.0983], ["Si", 0.9512, 0.7252, 0.5103], ["O", 0.0448, 0.291, 0.1773], ["O", 0.0758, 0.4518, 0.3484], ["O", 0.8062, 0.3084, 0.5694], ["Si", 0.7664, 0.5392, 0.119], ["Si", 0.3628, 0.4467, 0.4873], ["Al", 0.7985, 0.8185, 0.2842], ["O", 0.236, 0.8668, 0.6836], ["O", 0.194, 0.3022, 0.9929], ["O", 0.3638, 0.0323, 0.5925], ["Si", 0.4064, 0.2313, 0.1269], ["O", 0.1377, 0.0469, 0.6433], ["O", 0.61, 0.2157, 0.9159], ["O", 0.0025, 0.4402, 0.6723], ["O", 0.7308, 0.4714, 0.4357], ["Si", 0.5972, 0.6689, 0.2773]]}, "run_times": ["r²SCAN and HSE06 on the channel's crystal in our DFT code (8 atoms): 52 s on 16 vCPUs (AMD EPYC).", "melt, quench and vibrations of the glass with PET-MAD, 6 runs (112 atoms): 2,626 to 3,510 s each on 4 vCPUs (AMD EPYC).", "r²SCAN relaxation of the glass in our DFT code, 6 runs (112 atoms): 91 to 248 s each on 16 vCPUs (AMD EPYC, Intel Xeon).", "levels of the glass in our DFT code, once with HSE06 and twice with dielectric-dependent PBE0, 6 runs (112 atoms): 170 to 353 s each on 16 vCPUs (AMD EPYC, Intel Xeon).", "melt and quench of the insulator on the channel with PET-MAD, 10 runs (282 atoms): 1,444 to 2,206 s each on 16 vCPUs (AMD EPYC).", "r²SCAN relaxation of the stack in our DFT code, 10 runs (282 atoms): 277 to 1,041 s each on 16 vCPUs (AMD EPYC, Intel Xeon)."]}